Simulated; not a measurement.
{"formula": "C14H30N2O14", "space_group": "P-1", "property": "spin–orbit splittings at the band edges", "method": {"name": "r²SCAN with spin–orbit coupling", "program": "dft", "known_error": "In our tests on 11 semiconductors with no atom heavier than tellurium, r²SCAN's split-off energies were typically 5% under the measured ones (in Carrier and Wei, arXiv:cond-mat/0403409), while its gaps are usually too narrow, and its spin splittings have had only one test against measurement (Sakano et al., arXiv:1205.3005)."}, "notes": ["The bands, and so the gap, were made self-consistent with spin–orbit coupling, with no atom moved.", "The crystal has an inversion, which with time reversal keeps every level twofold, so no band's spins are split.", "Coordinates of k are in the reciprocal axes of the conventional cell.", "The remaining notes are on the crystal's structure and ground state.", "In a crystal of molecules, the gap in r²SCAN+rVV10 was typically 35 to 45% narrower than by G₀W₀ in our tests."], "structure": {"cell": {"a": 7.254, "b": 8.195, "c": 8.304, "alpha": 96.91, "beta": 106.25, "gamma": 91.15}, "sites": [["C", "2i", 0.0246, 0.4207, 0.3251], ["C", "2i", 0.0291, 0.0618, 0.676], ["C", "2i", 0.1702, 0.9664, 0.4459], ["C", "2i", 0.2358, 0.4391, 0.3316], ["C", "2i", 0.2554, 0.3669, 0.1587], ["C", "2i", 0.3706, 0.1197, 0.7098], ["C", "2i", 0.4675, 0.3546, 0.1664], ["H", "2i", 0.0326, 0.1669, 0.7708], ["H", "2i", 0.0727, 0.9539, 0.7394], ["H", "2i", 0.099, 0.8417, 0.0043], ["H", "2i", 0.1407, 0.2063, 0.5336], ["H", "2i", 0.194, 0.4519, 0.0681], ["H", "2i", 0.2328, 0.5132, 0.7811], ["H", "2i", 0.2202, 0.856, 0.5023], ["H", "2i", 0.2377, 0.1229, 0.096], ["H", "2i", 0.2678, 1.0073, 0.3783], ["H", "2i", 0.2791, 0.5708, 0.3535], ["H", "2i", 0.3099, 0.8387, -0.004], ["H", "2i", 0.3724, 0.2197, 0.8086], ["H", "2i", 0.3821, 0.4226, 0.5668], ["H", "2i", 0.4044, 0.0055, 0.7638], ["H", "2i", 0.4723, 0.1504, 0.6424], ["O", "2i", 0.0323, 0.6703, 0.5898], ["O", "2i", 0.0874, 0.4933, 0.7805], ["O", "2i", 0.1522, 0.2126, 0.1054], ["O", "2i", 0.2294, 0.8848, 0.0649], ["O", "2i", 0.3505, 0.3534, 0.4565], ["O", "2i", 0.4282, 0.5121, 0.7775], ["O", "2i", 0.4793, 0.7797, 0.8838], ["N", "2i", 0.1756, 0.0983, 0.5879]], "relaxed_in": "r²SCAN+rVV10", "starting_structure": "a measured one from the Crystallography Open Database"}, "values": {"r²SCAN_gap_without_the_coupling_eV": 4.94, "r²SCAN_gap_with_the_coupling_eV": 4.94, "valence_top_at": "zone-boundary point k = (0.5, 0, 0)", "conduction_bottom_at": "near k = (0.25, −0.46, 0.37)", "valence_spin_splitting_meV": 0, "valence_spin_splitting_coefficient_α_eV_Å": 0, "conduction_spin_splitting_meV": 0, "conduction_spin_splitting_coefficient_α_eV_Å": 0}, "ground_state": {"method": "r²SCAN+rVV10", "program": "dft", "energy_above_hull_meV_per_atom": 148, "magnetic_order": "none"}, "notes_on_the_results": {"notes": ["Without the coupling, neither edge is a threefold level that lies clear of the other bands, so no split-off energy is given."]}, "run_times": {"this_property": ["r²SCAN single point, 2 runs (60 atoms): 8 s (24 k-points) and 17 s (96 k-points) on 16 vCPUs (AMD EPYC).", "r²SCAN single point with band energies, 2 runs (60 atoms, 24 k-points): 15 s (bands at 59 k-points) and 22 s (bands at 107 k-points) on 16 vCPUs (AMD EPYC).", "r²SCAN+SOC single point with band energies (60 atoms, 24 k-points, with a search for the band edges over many further k-points): 19 s on 16 vCPUs (AMD EPYC).", "Together these used 22 vCPU-minutes."]}}